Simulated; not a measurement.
{"subject": "a clean grain boundary", "material": "Hf (hcp)", "boundary": "Σ7 (41-50)[0001] symmetric tilt boundary", "method": "Plane-wave PAW DFT in our DFT code, at 0 K, without vibrations or spin–orbit coupling. The cell is a periodic bicrystal of 80 atoms, with two equivalent boundaries about 12 Å apart. r²SCAN relaxed its atoms (to 0.01 eV/Å, from a shaken start in place of the program's test for saddles) and its third vector, with the other two held at r²SCAN's bulk lattice. The boundary's energy is the bicrystal's excess over the perfect crystal, on the same k-points in the plane. The work of separation is the energy to part one boundary into two faces in the same repeat, so it has no plastic work and no larger reconstruction. The faces are as the cut leaves them, and may keep part of the boundary. r²SCAN relaxed the faces on a coarser mesh, and their energy is on the bicrystal's. The values in PBEsol and RPBE are single points on r²SCAN's structures, scaled evenly to each method's own bulk volume. The bicrystal's mesh has 48 k-points, a Gaussian smearing of 0.15 eV is extrapolated to none, and the smooth cutoff's middle is 450 eV in r²SCAN, 450 eV in PBEsol and 450 eV in RPBE. The search for lower electronic states was on for these energies.", "search": "Potentials only proposed the structures. 9,937 trials, many with annealing, varied the grains' slide and the boundary's number of atoms, in repeats of up to 2 coincidence cells. Most ran on the learned potential NEP89, and the learned potential PET-MAD ranked the best. The first two searches, which were independent, ended on the same energy. r²SCAN relaxed 3 candidates, and this is the lowest that ended soundly, or the simplest within 0.003 J/m² plus 0.7% of it. The cut is the weakest that the potential found among 77 flat and wavy ones, with the two weakest compared in r²SCAN.", "lab_check": "This sort missed its lab check, of clean boundaries in metals. The median of three of our higher-energy boundaries stood for a polycrystal. The energies were measured hot, and ours are at 0 K. Works of separation are unchecked.", "our_tests": "These are of samples from all our crystals. Of 62 boundaries searched again, about three times as long and from other seeds, 4 fell by 3 to 5% in energy and no other by over 1%. In 30, grains 1.7 times as thick changed the energy by 1.3% on average (at most 6.5%), and the excess volume by 0.03 Å (10% of its mean). Relaxing 13 again, with no symmetry and the program's own tolerances and test for saddles, left 12 within 0.5%, while one grain of the other transformed. On six, VASP's r²SCAN was within 3% of our DFT code's in the work of separation, and in the energy within 4%, or 0.003 J/m² for a twin of 0.02.", "doubts": ["Some of these results are doubtful; see the notes after them."], "geometry": {"relation": "The upper grain is the lower one turned by 180° about the boundary's normal.", "disorientation_deg": 21.8, "lower_grain's_directions": {"x": "[0001]", "y": "[2-310]"}, "r²SCAN_lattice_constants_A": [3.198, 3.198, 5.047], "in_series": ["symmetric tilt about [0001], at 38.2° (the tilt angle, which is 0° on (11-20))", "twins by 180° about the boundary's normal"]}, "boundary_energy_J_m2": {"r²SCAN": 0.77, "PBEsol": 0.725, "RPBE": 0.723}, "work_of_separation_J_m2": {"r²SCAN": 3.44, "PBEsol": 3.52, "RPBE": 2.9}, "agreement": "The methods agree on the sign of the boundary's energy, and span 6% of r²SCAN's value. The methods agree on the sign of the work of separation, and span 18% of r²SCAN's value.", "r²SCAN_plain_faces": {"about": "r²SCAN relaxed the perfect crystal's slab, 14 Å thick or more and in its smallest repeat, at the flat cut on this plane that the potential found weakest. Where the grains' planes differ, it's the mean of their two slabs. The work to those faces is the work of that cleaving less the boundary's energy.", "work_of_cleaving_the_perfect_crystal_J_m2": 4.27, "work_of_separation_to_those_faces_J_m2": 3.5}, "r²SCAN_form": {"about": "A bond joins atoms within 3.84 Å. An atom is disturbed if its nearest shells, of twelve or more atoms, lie, as a root mean square, over a tenth of the shortest bond from their places in either grain. A hole's radius is the distance from its middle to the nearest nucleus. Counts are for one boundary.", "excess_volume_A3_per_A2": 0.14, "repeat_in_coincidence_cells": 1, "repeat's_area_A2": 74.0, "the_boundary's_plane_is": "a glide plane", "disturbed_atoms_per_nm2": 40.6, "net_bonds_missing_per_nm2": 2.7, "bonds_cut_in_separation_per_nm2": 37.9, "shortest_distances_A": {"bicrystal": {"Hf–Hf": 2.87}, "bulk": {"Hf–Hf": 3.13}}, "roomiest_hole's_radius_A": {"bicrystal": 2.23, "bulk": 2.24}}, "r²SCAN_sites": {"about": "The 12 most disturbed of the boundary's unlike sites, and then the bulk's.", "columns": ["element", "height_over_the_boundary_A", "in_each_repeat", "bonds", "shortest_bond_A", "mean_bond_A", "voronoi_volume_A3"], "rows": [["Hf", 0.96, 2, 13, 2.87, 3.23, 22.4], ["Hf", 1.24, 2, 13, 3.02, 3.32, 25.1], ["Hf", 0.41, 2, 11, 2.96, 3.08, 21.3], ["Hf", 1.41, 2, 11, 2.89, 3.15, 22.6], ["Hf", 1.54, 2, 14, 2.95, 3.33, 24.3], ["Hf", 0.45, 2, 11, 2.87, 3.15, 22.6], ["Hf", 3.49, 2, 11, 2.94, 3.11, 21.9], ["Hf", 2.87, 2, 11, 2.95, 3.08, 21.1], ["Hf", 1.27, 2, 12, 3.03, 3.15, 21.9], ["Hf", 2.46, 2, 11, 2.97, 3.16, 22.9], ["Hf", 3.15, 2, 12, 3.04, 3.13, 21.7], ["Hf", 3.38, 2, 12, 3.1, 3.24, 23.8], ["Hf", "bulk", null, 12, 3.13, 3.16, 22.4]]}, "r²SCAN_other_forms": [{"repeat_in_coincidence_cells": 1, "boundary_energy_J_m2": 0.812, "excess_volume_A3_per_A2": 0.12}, {"repeat_in_coincidence_cells": 1, "boundary_energy_J_m2": 0.902, "excess_volume_A3_per_A2": 0.1}], "r²SCAN_structure": {"about": "The relaxed bicrystal, in Cartesian Å. One boundary lies at z = 12.23, and the other at about 0.", "cell": [[5.047, 0.0, 0.0], [0.0, 14.657, 0.0], [0.0, 0.0, 24.456]], "atoms": ["Hf 2.52 11.25 0.41", "Hf 2.52 8.28 0.45", "Hf 0.00 13.11 0.96", "Hf 0.00 6.45 1.24", "Hf 0.00 9.75 1.27", "Hf 2.52 4.13 1.41", "Hf 2.52 0.86 1.54", "Hf 0.00 2.73 2.46", "Hf 2.52 12.89 2.87", "Hf 2.52 9.75 3.15", "Hf 2.52 6.54 3.38", "Hf 0.00 14.60 3.49", "Hf 0.00 11.46 3.79", "Hf 0.00 8.21 4.04", "Hf 2.52 3.14 4.20", "Hf 0.00 5.05 4.50", "Hf 2.52 0.28 5.23", "Hf 2.52 11.78 5.66", "Hf 0.00 2.06 5.75", "Hf 2.52 8.49 5.91", "Hf 0.00 13.49 6.32", "Hf 2.52 5.27 6.47", "Hf 0.00 10.21 6.57", "Hf 0.00 7.05 7.00", "Hf 2.52 2.28 7.73", "Hf 0.00 4.19 8.03", "Hf 2.52 13.78 8.18", "Hf 2.52 10.53 8.44", "Hf 2.52 7.38 8.74", "Hf 0.00 0.79 8.85", "Hf 0.00 12.23 9.08", "Hf 0.00 9.10 9.36", "Hf 2.52 4.60 9.77", "Hf 0.00 6.47 10.69", "Hf 0.00 3.20 10.82", "Hf 2.52 12.23 10.96", "Hf 2.52 0.87 10.99", "Hf 2.52 8.88 11.26", "Hf 0.00 13.70 11.78", "Hf 0.00 10.74 11.82", "Hf 2.52 3.41 12.63", "Hf 2.52 6.37 12.68", "Hf 0.00 1.55 13.19", "Hf 0.00 8.20 13.46", "Hf 0.00 4.90 13.50", "Hf 2.52 10.53 13.64", "Hf 2.52 13.80 13.77", "Hf 0.00 11.92 14.69", "Hf 2.52 1.77 15.10", "Hf 2.52 4.90 15.38", "Hf 2.52 8.12 15.61", "Hf 0.00 0.05 15.72", "Hf 0.00 3.20 16.02", "Hf 0.00 6.45 16.27", "Hf 2.52 11.52 16.42", "Hf 0.00 9.61 16.72", "Hf 2.52 14.38 17.46", "Hf 2.52 2.88 17.89", "Hf 0.00 12.60 17.98", "Hf 2.52 6.16 18.14", "Hf 0.00 1.16 18.54", "Hf 2.52 9.38 18.70", "Hf 0.00 4.45 18.79", "Hf 0.00 7.61 19.23", "Hf 2.52 12.37 19.96", "Hf 0.00 10.47 20.26", "Hf 2.52 0.88 20.41", "Hf 2.52 4.13 20.66", "Hf 2.52 7.28 20.96", "Hf 0.00 13.87 21.08", "Hf 0.00 2.43 21.31", "Hf 0.00 5.56 21.59", "Hf 2.52 10.06 22.00", "Hf 0.00 8.19 22.92", "Hf 0.00 11.46 23.05", "Hf 2.52 2.42 23.19", "Hf 2.52 13.78 23.22", "Hf 2.52 5.78 23.49", "Hf 0.00 0.95 24.01", "Hf 0.00 3.92 24.05"]}, "notes_on_the_results": {"doubts": ["Few or none of the search's random starts led straight to this form, so a lower one may well exist.", "With all its atoms free, the cleaved cell's thin grains or its second boundary changed, and r²SCAN's work of separation was 2.59 J/m². So the half of it around that boundary was held, which can leave the work a few per cent high.", "On the final mesh the cleaved cell has a force of 0.8 eV/Å left, counting its held atoms.", "The grains are distorted even in their middles (an atom's neighbours lie up to 0.33 Å from their places), so the two boundaries interact. ", "Its other forms may differ from it only in their grains' thickness.", "75% of the cell's atoms fit neither grain, so this is a wide layer, perhaps of another phase, whose energy needn't be a sharp boundary's and may depend on the cell.", "In r²SCAN and RPBE the cleaved cell is spin-polarised."]}, "run_times": ["search for the boundary's low forms, on the learned potential NEP89 (in LAMMPS) and the learned potential PET-MAD, 4 runs: 924 to 1,192 s each on 16 vCPUs (AMD EPYC).", "r²SCAN relaxation of the bulk, in our DFT code (2 atoms): 24 s on 16 vCPUs (AMD EPYC).", "r²SCAN relaxation of one form of the boundary, with single points of it and of the perfect crystal, in our DFT code, 3 runs (80 to 88 atoms): 521 to 671 s each on 16 vCPUs (AMD EPYC, Intel Xeon).", "r²SCAN single points of the bicrystal and the perfect crystal, in our DFT code, 3 runs (80 to 88 atoms): 64 to 84 s each on one H100.", "search for the weakest cut, on the learned potential PET-MAD, 2 runs (80 atoms): 80 to 117 s each on 16 vCPUs (AMD EPYC).", "r²SCAN relaxation and single point of the cleaved cell, in our DFT code (80 atoms): 15,334 s on 16 vCPUs (Intel Xeon).", "r²SCAN relaxation and single point of the cleaved cell, in our DFT code, 3 runs (48 to 80 atoms): 164 to 248 s each on one H100.", "PBEsol relaxation of the bulk, in our DFT code (2 atoms): 19 s on 16 vCPUs (AMD EPYC).", "PBEsol single points of the bicrystal and the perfect crystal, in our DFT code (80 atoms): 31 s on one H100.", "PBEsol single point of the cleaved cell, in our DFT code (80 atoms): 48 s on one H100.", "RPBE relaxation of the bulk, in our DFT code (2 atoms): 31 s on 16 vCPUs (Intel Xeon).", "RPBE single points of the bicrystal and the perfect crystal, in our DFT code (80 atoms): 26 s on one H100.", "RPBE single point of the cleaved cell, in our DFT code (80 atoms): 38 s on one H100.", "search for the perfect crystal's weakest flat cut, on the learned potential PET-MAD (48 atoms): 35 s on 8 vCPUs (AMD EPYC)."]}